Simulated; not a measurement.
{"formula": "Ca6MoO8", "space_group": "I4/mmm", "property": "band gap and magnetic moments under pressure", "method": {"name": "r²SCAN+U (U = 2.7 eV on Mo), from cells of slightly less and more volume with the shape and atoms relaxed, at 0 K", "program": "dft", "known_error": "In our tests of r²SCAN on nine mostly stiff crystals without moments, the gap's dE/d ln V was on average 1.0 eV from the measured one and its dE/dP 7 meV per GPa, though a soft crystal's error per GPa can be many times that, and those tests say nothing of a magnet's slopes."}, "notes": ["The remaining notes are on the crystal's structure and ground state.", "The gap in r²SCAN+U may be too narrow, but a U on Mo or W can also open a gap in a crystal that is really a metal.", "r²SCAN+U can choose the wrong magnetic order, or give one to a crystal that really has none.", "With a U, an order of the d orbitals can distort a crystal far more than it really does."], "caution": "Some of these results are doubtful; see the notes after them.", "values": {"gap_slope_with_pressure_meV_per_GPa": -9.3, "gap_slope_with_log_volume_eV": 1.03, "least_direct_gap_slope_with_log_volume_eV": 0.94, "log_moment_slope_with_log_volume": 0.06, "hydrostatic_bulk_modulus_GPa": 111}, "structure": {"cell": {"a": 6.682, "c": 9.524}, "sites": [["Ca", "4c", 0, 0.5, 0], ["Ca", "8f", 0.25, 0.25, 0.25], ["Mo", "2a", 0, 0, 0], ["O", "4d", 0, 0.5, 0.25], ["O", "4e", 0, 0, 0.225], ["O", "8h", 0.2166, 0.2166, 0]], "relaxed_in": "r²SCAN+U (U = 2.7 eV on Mo)", "starting_structure": "a calculated one from the Alexandria database"}, "ground_state": {"method": "r²SCAN+U", "program": "dft", "energy_above_hull_meV_per_atom": 9, "band_gap_eV": 1.6, "magnetic_order": "antiferromagnetic"}, "notes_on_the_results": {"notes": ["With 2% less and more volume (steps of 0.02 in ln V), and the shape and atoms relaxed, in the same magnetic order, the pressure changes by +2.32 and −2.12 GPa, which is a bulk modulus of 111 GPa. Each 1% of volume changes a by 0.32% and c by 0.36%.", "The r²SCAN+U gap changes by −21 meV when squeezed and by +20 meV when stretched, so dE/d ln V is 1.03 eV and dE/dP is −9.3 meV per GPa.", "The least direct gap changes by −19 meV when squeezed and by +18 meV when stretched, so its dE/d ln V is 0.94 eV and its dE/dP is −8.5 meV per GPa.", "The integral of the spin density's size, which is 0.15 μB per atom, changes by −0.13% when squeezed and by +0.12% when stretched, so d ln m/d ln V is 0.06.", "A slope of under 1 eV in the volume is within the method's error, so even its sign is unsure.", "The remaining notes are on the crystal's structure and ground state.", "The crystal's structure is within 0.1 Å of space group Fm-3m.", "The crystal's relaxation began in space group Fm-3m with 15 atoms in the primitive cell, and didn't keep that symmetry."]}, "run_times": {"this_property": ["r²SCAN+U relaxation in a fixed cell, 5 runs (30 atoms, 96 k-points, spin-polarised): from 20 s (1 step) to 33 s (4 steps) on 16 vCPUs (AMD EPYC), summing to 2.2 min.", "r²SCAN+U single point with band energies, 3 runs (30 atoms, 96 k-points, bands at 46 k-points, spin-polarised): 27 to 37 s each on 16 vCPUs (AMD EPYC), summing to 95 s.", "Together these used 60 vCPU-minutes."]}}